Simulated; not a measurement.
{"formula": "BaCoNb2O8", "space_group": "P-1", "property": "magnetic ground state among collinear orders", "method": {"name": "r²SCAN+U (U = 2.3 eV on Co)", "program": "dft", "known_error": "On oxides and halides with a U in our tests, it told rightly whether a magnet has a net moment or is an antiferromagnet in 158 of 184, missed measured ordered moments by 0.3 μB on average, and gave an order to 10 of 11 that really have none. Its competing phases and elements may have used any of our builds. Put on one zero, their energies agreed within 0.13 meV per atom in nine of ten, but about one magnetic run in fifty ended in another state."}, "notes": ["The moments are spins alone, and a site's is that within a sphere whose radius is about 0.4 of its atom's shortest bond.", "A label such as O2 counts that element's sites, in the structure's order.", "In our tests on oxides, the gap in r²SCAN with a U missed measured ones by 0.5 eV on average, and was about as often too wide as too narrow."], "caution": "Some of these results are doubtful; see the notes after them.", "structure": {"cell": {"a": 4.931, "b": 5.415, "c": 7.437, "alpha": 81.2, "beta": 84.14, "gamma": 63.69}, "sites": [["Ba", "1a", 0, 0, 0], ["Co", "1b", 0, 0, 0.5], ["Nb", "2i", 0.2728, 0.4334, 0.6568], ["O", "2i", 0.0208, 0.2562, 0.6357], ["O", "2i", 0.0503, 0.208, 0.2929], ["O", "2i", 0.4089, 0.7445, 0.5296], ["O", "2i", 0.4096, 0.2982, 0.8791]], "relaxed_in": "r²SCAN+U (U = 2.3 eV on Co)", "starting_structure": "a calculated one from the Alexandria database"}, "values": {"magnetic_order": "antiferromagnetic", "kind_of_order_is_decided_in_this_method": false, "net_moment_μB_per_formula_unit": 0.0, "site_moments_μB": {"Co": [0.91, -0.91], "O2": [0.04, -0.04], "O3": [0.04, -0.04]}, "list_of_orders": [{"order": "the ground state's order (spins opposed in all of the Co–Co pairs at 4.93 Å, none at 5.42 Å and all at 7.44 Å)", "energy_meV_per_magnetic_atom": -0.3}, {"order": "spins opposed in none of the Co–Co pairs at 4.93 Å, none at 5.42 Å and all at 7.44 Å", "energy_meV_per_magnetic_atom": -0.3}, {"order": "spins opposed in all of the Co–Co pairs at 4.93 Å, none at 5.42 Å and none at 7.44 Å", "energy_meV_per_magnetic_atom": 0.0}, {"order": "parallel spins", "energy_meV_per_magnetic_atom": 0}]}, "ground_state": {"method": "r²SCAN+U", "program": "dft", "energy_above_hull_meV_per_atom": 147}, "notes_on_the_results": {"notes": ["By their coarse meshes of k-points, the list's energies can be several meV off.", "The magnetic order is undecided, since the lowest states are too close to rank with confidence. One of them has a net moment of 1.0 μB per formula unit, and the values are for another. Spins are opposed in all of the Co–Co pairs at 4.93 Å and in none at 5.42 Å. The spins form alternating (101) layers, 3.9 Å apart.", "This is the lowest state found from 13 collinear starts. The list's distances and energies, per Co, are from rougher runs with fewer k-points, on the structure relaxed from parallel spins. With the full k-points, and relaxed only where that promised a gain, this state lies 0.4 meV per Co below parallel spins. Relaxing this order promised next to no gain, so its structure is the one to which the parallel start relaxed. The gap depends on the order: in r²SCAN+U and on the same k-points, another state, with a net moment of 1.0 μB per formula unit, has a gap that is 0.12 eV narrower. The list leaves out further states, from +0.7 up.", "The electrons with a U may settle in several states, and this is the lowest that a search found in this cell. A run that starts from free atoms' orbitals, with high parallel spins, ends instead in another insulating state with moments of 2.3 μB. That lies 52 meV per atom above the lowest state that a search of the orbitals finds, with both on a starting guess that a learned potential had relaxed and DFT hadn't."]}}